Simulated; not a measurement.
{"formula": "Ni2TaAl", "space_group": "Fm-3m", "property": "relaxed structure and ground state", "method": {"name": "r²SCAN-L", "program": "VASP 6.6.1", "in_general": "The crystal is relaxed with density functional theory in VASP, a plane-wave PAW code, using r²SCAN-L, a meta-GGA functional that takes the density's Laplacian in place of the orbitals' kinetic energy, with spin. DFT starts from a learned potential's guess (PET-MAD or PET-OMat) where that lies near the starting structure, and from the starting structure too where the guess goes far. A few collinear magnetic orders are tried wherever a moment survives, and the relaxation keeps the starting symmetry unless such an order lowers it. All this is at 0 K, for perfectly ordered crystals, without zero-point energy, spin–orbit coupling, a Hubbard U or long-range dispersion forces. VASP gives the energies, forces and stresses, and our own optimiser moves the atoms and the cell, with the stress corrected for the finite cutoff. With moments it converges badly in VASP at these settings. In our tests on 16 small magnets a tenth of its runs failed, and only four crystals had a result after four or more hours on 16 CPUs. Four elements that it doesn't take here converged in it to energies that seem too low by over 0.1 eV per atom, and a compound could do the same.", "caveats": ["In our tests this functional took one or more elements, which it isn't run on, to energies that seem too low by over 0.1 eV per atom. A compound could do the same."]}, "values": {"volume_Å3_per_atom": 13.22, "density_g_per_cm3": 10.21, "formation_energy_eV_per_atom": -0.449, "band_gap_eV": 0.0, "magnetic_order": "none"}, "structure": {"cell": {"a": 5.959}, "sites": [["Ni", "8c", 0.25, 0.25, 0.25], ["Ta", "4a", 0, 0, 0], ["Al", "4b", 0.5, 0.5, 0.5]], "relaxed_in": "r²SCAN-L", "starting_structure": "a calculated one from the Materials Project", "before_relaxation": {"space_group": "Fm-3m", "cell": {"a": 5.935}, "sites": [["Ni", "8c", 0.25, 0.25, 0.25], ["Ta", "4a", 0, 0, 0], ["Al", "4b", 0.5, 0.5, 0.5]]}}, "notes_on_the_results": {"notes": ["Relaxed Ni₂TaAl: space group Fm-3m, 4 atoms in the primitive cell, 13.22 Å³ per atom, 10.21 g/cm³", "Neighbours: Ni has 4 Ta at 2.58 Å, 4 Al at 2.58 Å and 6 Ni at 2.98 Å. Ta has 8 Ni at 2.58 Å and 6 Al at 2.98 Å. Al has 8 Ni at 2.58 Å and 6 Ta at 2.98 Å.", "Formation energy: −0.449 eV per atom, from ferromagnetic fcc Ni (space group Fm-3m), bcc Ta (space group Im-3m) and fcc Al (space group Fm-3m).", "Magnetism: no moments. No lower state came from starting with parallel or opposed spins.", "Band gap (r²SCAN-L): none, so it is a metal. The density of states at the Fermi level, averaged over about 0.1 eV, is 0.55 per eV per atom."]}, "run_times": {"this_calculation": ["VASP, r²SCAN-L single point, 11 runs (light settings): from 55 s (4 atoms, 8×8×8 k-mesh) to 15 min (8 atoms, 216 k-points, spin-polarised) on 4 vCPUs, summing to 71 min.", "The learned potential PET-OMat, finite-difference Hessian to precondition DFT's relaxation, 2 runs (4 atoms): 9 to 10 s each on 4 vCPUs.", "VASP, r²SCAN-L relaxation (4 atoms, 7×7×7 k-mesh, 3 steps): 4.2 min on 4 vCPUs (AMD EPYC).", "VASP, r²SCAN-L relaxation (4 atoms, 13×13×13 k-mesh, 3 steps): 4.7 min on 16 vCPUs (AMD EPYC).", "VASP, r²SCAN-L single point with band energies (4 atoms, 1,024 k-points, bands at 83 k-points): 8.4 min on 4 vCPUs (AMD EPYC).", "Together these used 6.8 vCPU-hours."]}}